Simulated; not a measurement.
{"formula": "K2Zn(SO4)2·6H2O", "space_group": "P2_1/c", "property": "orbital make-up of the electronic states", "method": {"name": "r²SCAN, with Löwdin's projections of the states", "program": "our DFT code", "known_error": "In our tests on 61 crystals, our DFT code and VASP agreed within 0.05 eV on a centre and 1 point on a share nine times in ten, but another choice of orbitals often changes a share by 10 to 60% of itself, and typically moves a centre by 0.1 eV, or by 0.3 for an early metal's d and 0.7 for a metal's p."}, "notes": ["Our DFT code projects the states on free atoms' orbitals, made orthogonal by Löwdin's method, and our own script averages over energy, so counts and shares are approximate.", "A shell's centre is the mean energy of the middle 80% of its filled states, over all its element's atoms, and its marks are the means around their 10% and 90% points. Its count includes its share of the bonds, so a formally empty shell has one too.", "What a shell has below the lowest energy that is counted, as in the 2s bands of N, O and F, is left out, so its count can be short.", "In our tests against measurement (in arXiv:1505.05245 and arXiv:2007.11150), r²SCAN put the d states of Zn and Cd 1.6 to 3.2 eV too high.", "Energies are from the valence-band top, and states are counted down to −12 eV, or −17 for K 3p and Zn 3d. A shell may have gaps between its marks, so its centre is a mean and needn't be a level. Weight in a distant band can pull a mark far out, and the centre too.", "The shares of the highest filled and the lowest empty state are means over any states that are degenerate with them. Those within 0.3 eV can differ, since a flatter band nearby can outweigh that state.", "The remaining notes are on the crystal's structure and ground state.", "The gap in r²SCAN is typically 20 to 30% too narrow, by our tests."], "caution": "Some of these results are doubtful; see the notes after them.", "values": {"filled_shells": {"K 3p": {"electrons_per_atom": 6.0, "centre_eV": -10.98, "lower_mark_eV": -11.0, "upper_mark_eV": -10.9}, "Zn 3d": {"electrons_per_atom": 10.0, "centre_eV": -3.33, "lower_mark_eV": -4.8, "upper_mark_eV": -1.1}, "H 1s": {"electrons_per_atom": 0.4, "centre_eV": -6.86, "lower_mark_eV": -8.1, "upper_mark_eV": -4.0}, "S 3p": {"electrons_per_atom": 1.2, "centre_eV": -5.6, "lower_mark_eV": -6.9, "upper_mark_eV": -3.8}, "O 2p": {"electrons_per_atom": 5.0, "centre_eV": -2.98, "lower_mark_eV": -7.0, "upper_mark_eV": -0.2}}, "shares_within_0.3_eV_of_the_valence_band_top_percent": {"O 2p": 96, "Zn 3d": 3, "the rest": 1}, "shares_within_0.3_eV_of_the_conduction_band_bottom_percent": {"H 1s": 16, "O 2p": 3, "the rest": 81}, "shares_of_the_highest_filled_state_percent": {"O 2p": 87, "Zn 3d": 12, "the rest": 1}, "shares_of_the_lowest_empty_state_percent": {"H 1s": 15, "O 2p": 1, "the rest": 83}}, "structure": {"cell": {"a": 6.156, "b": 12.111, "c": 8.956, "beta": 104.42}, "sites": [["K", "4e", 0.3444, 0.1574, 0.6345], ["Zn", "2a", 0, 0, 0], ["H", "4e", -0.0027, 0.1915, 0.8563], ["H", "4e", 0.0737, 0.6011, 0.7718], ["H", "4e", 0.0922, 0.1241, 0.2542], ["H", "4e", 0.3211, 0.0876, 0.2201], ["H", "4e", 0.3293, 0.6452, 0.5274], ["H", "4e", 0.3384, 0.559, 0.3982], ["S", "4e", 0.2768, 0.6331, 0.0875], ["O", "4e", 0.0343, 0.1168, 0.8276], ["O", "4e", 0.0533, 0.6703, 0.1037], ["O", "4e", 0.1687, 0.1135, 0.1717], ["O", "4e", 0.2532, 0.5721, 0.9416], ["O", "4e", 0.2995, 0.5674, 0.4974], ["O", "4e", 0.3832, 0.5592, 0.2178], ["O", "4e", 0.4251, 0.7304, 0.0909]], "relaxed_in": "r²SCAN", "starting_structure": "a measured one from the Crystallography Open Database"}, "ground_state": {"method": "r²SCAN", "program": "our DFT code", "energy_above_hull_meV_per_atom": 0, "magnetic_order": "none"}, "notes_on_the_results": {"notes": ["The highest energy at which K 3p holds most of the states is −10.89 eV, and the next band begins 1.85 eV above that.", "The rest of the states lies in shells that aren't named, such as most elements' outer s, or in no orbital, as between the atoms. At the conduction-band bottom it is so large that the named shells are a poor description. Most metals' empty p shells aren't projected on, so their neighbours' counts and shares take in part of that weight.", "The remaining notes are on the crystal's structure and ground state.", "Learned potentials relaxed some other structures of this formula and put them higher, and DFT didn't calculate them, so one may still be lower."]}, "run_times": {"this_property": ["Our DFT code, r²SCAN single point with density of states (62 atoms, 45 k-points, 350-point k-mesh for the density of states): 1.9 min on 16 vCPUs (AMD EPYC)."]}}